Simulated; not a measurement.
{"formula": "YCuAgIn", "space_group": "F-43m", "property": "surface energy and work function", "of": {"face": "(1 0 0)", "terminations": ["half a plane of CuAg, with YIn at 1.70 Å beneath it as cut", "half a plane of CuAg, with YIn at 1.70 Å beneath it as cut"]}, "method": {"name": "r²SCAN on a slab", "program": "dft", "known_error": "In our r²SCAN tests, work functions were 0.2 eV too low on average and up to 0.7 (37 faces of 16 crystals), and five elements' mean surface energies within 21% of measurement; compounds' are untested."}, "notes": ["The surface stress is rough: in our test on one face of a metal, it went from 0.8 to 1.9 N/m with the mesh and the thickness.", "The cut leaves half of one plane on each side, and a face that ends in a whole plane can have very different values.", "The cut breaks 17.4 Cu–Ag (3.39 Å), 8.7 Ag–In (2.94 Å), 8.7 Cu–In (2.94 Å), 8.7 Y–Ag (2.94 Å), 8.7 Y–Cu (2.94 Å) and 8.7 Y–In (3.39 Å) bonds per nm², for the two new faces together.", "The slab's two sides end in the same planes, but their atoms may lie differently, so its energy and stress are their means, and any pair of numbers has one for each.", "The slab is bare and stoichiometric. A learned potential (PET-OMat) chose its cut and starting positions, from which r²SCAN relaxed it, with its middle held. A reconstruction may have been missed, and no other thickness was tried."], "structure": {"cell": {"a": 6.789}, "sites": [["Y", "4a", 0, 0, 0], ["Cu", "4c", 0.25, 0.25, 0.25], ["Ag", "4d", 0.75, 0.75, 0.75], ["In", "4b", 0.5, 0.5, 0.5]], "relaxed_in": "r²SCAN", "starting_structure": "a calculated one from the Open Quantum Materials Database", "slab": {"atoms": 40, "thickness_A": 17.0, "surface_cell": {"a": 4.8, "b": 9.6, "gamma": 90.0}}}, "values": {"mean_surface_energy_J_per_m2": 1.29, "work_function_eV": [3.94, 3.96], "mean_tensile_surface_stress_averaged_over_directions_N_per_m": 1.1, "outer_atoms_move_out_from_slab_middle_A": [{"Ag": -0.02, "Cu": -0.41}, {"Ag": -0.13, "Cu": -0.41}]}, "ground_state": {"method": "r²SCAN", "program": "dft", "energy_above_hull_meV_per_atom": 49, "magnetic_order": "none"}, "notes_on_the_results": {"notes": ["Another cut of this face gives 1.3 J/m², as the mean of its two sides.", "Another cut of this face gives 1.31 J/m²."]}, "run_times": {"this_property": ["The learned potential PET-OMat, first guess at the structure, which DFT may not use (4 atoms): 11 s on 4 vCPUs (AMD EPYC).", "The learned potential PET-OMat, screening and relaxations of candidate slabs, 3 runs (at most 112 atoms): from 24 s (1 face) to 2.2 min (8 faces) on 16 vCPUs, summing to 3.4 min.", "r²SCAN relaxation in a fixed cell, 6 runs (cell with vacuum): from 29 s (16 atoms, 64 k-points, 5 steps) to 2.5 min (32 atoms, 40 k-points, 4 steps) on 16 vCPUs (Intel Xeon), summing to 8.6 min.", "r²SCAN single point, 8 runs: from 30 s (16 atoms, 144 k-points, cell with vacuum) to 4.2 min (40 atoms, 72 k-points, cell with vacuum) on 16 vCPUs, summing to 13 min.", "r²SCAN single point, 4 runs: from 76 s (4 atoms, 2,448 k-points) to 2.4 min (4 atoms, 2,592 k-points) on 4 vCPUs (Intel Xeon), summing to 7.2 min.", "Together these used 7.1 vCPU-hours.", "These runs were for 6 cuts of its faces together."]}}